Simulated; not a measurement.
{"formula": "K3LiP2O7", "space_group": "C222_1", "property": "refractive index and optical absorption", "method": {"name": "r²SCAN by independent particles, moved to HSE06's gap, without excitons, local fields, phonons or spin–orbit coupling", "program": "dft", "known_error": "In our tests on 54 crystals with direct gaps over 1.2 eV, it missed the refractive index measured below the gap by 3% on average, while Abbe numbers were about a quarter too high, and absorption near the edge was often only half the measured."}, "notes": ["The onsets share the error of HSE06's gap. In our tests on 19 crystals other than halides to which it gave over 6 eV, HSE06 missed the measured gap, mostly an edge of absorption, by 0.65 eV on average, and was usually too narrow.", "The remaining notes are on the crystal's structure and ground state.", "The gap in r²SCAN is typically 20 to 30% too narrow, by our tests."], "structure": {"cell": {"a": 6.051, "b": 9.304, "c": 13.319}, "sites": [["K", "4a", 0.1345, 0, 0], ["K", "8c", 0.1201, 0.3437, 0.1234], ["Li", "4b", 0, 0.9892, 0.25], ["P", "8c", 0.134, 0.3078, 0.8447], ["O", "4b", 0, 0.6223, 0.25], ["O", "8c", 0.0192, 0.3235, 0.5659], ["O", "8c", 0.1577, 0.1001, 0.3523], ["O", "8c", 0.1865, 0.1521, 0.8187]], "relaxed_in": "r²SCAN", "starting_structure": "a calculated one from the Materials Project"}, "values": {"refractive_index_at_long_wavelengths": 1.54, "electronic_permittivity": 2.37, "refractive_index_at_589_nm": 1.55, "refractive_index_at_589_nm_by_polarisation": {"along a": 1.55, "along b": 1.55, "along c": 1.54}, "birefringence_at_long_wavelengths": 0.006, "birefringence_at_589_nm": 0.007, "abbe_number": 82, "onset_of_direct_absorption_at_1_per_μm_eV": 8.14, "onset_above_band_gap_eV": 1.26, "onset_of_direct_absorption_at_10_per_μm_eV": 8.78, "direct_absorption_at_589_nm_per_μm": 0, "efficiency_of_an_ideal_solar_cell_0.5_μm_thick_by_direct_absorption_percent": 0.0}, "ground_state": {"method": "r²SCAN", "program": "dft", "energy_above_hull_meV_per_atom": 0, "magnetic_order": "none"}, "notes_on_the_results": {"notes": ["Every transition is moved up by 1.09 eV, which makes the least direct gap 6.90 eV, as in HSE06. That is also its band gap, to within 0.02 eV.", "The transition across r²SCAN's least direct gap, at Γ, is forbidden or nearly so: its Kane energy 2|p|²/m is under 0.01 eV. The first transition at that point whose mean Kane energy is 1 eV or more lies 1.45 eV higher.", "Direct absorption that is under 1 per μm, but can still matter in a thick piece, begins at the least direct gap of 6.90 eV.", "Some polarisation reaches 1 per μm at 8.02 eV, and at 8.30 eV all of them do, a spread of 0.28 eV. By axis, it is first reached at 8.09 eV along a, 8.02 eV along b and 8.30 eV along c.", "Up to 14 eV, the mean ε₂, smoothed, has a peak of 2.9 at 11.2 eV."]}, "run_times": {"this_property": ["HSE06 single point with band energies (26 atoms, 18 k-points, bands at 5 k-points): 30 s on 16 vCPUs (AMD EPYC).", "r²SCAN single point with independent-particle optics, 2 runs (26 atoms, 75 k-points): 43 s (1 k-point for the optics, 55 empty bands) and 10 min (85 empty bands) on 4 vCPUs (AMD EPYC).", "Together these used 52 vCPU-minutes."]}}